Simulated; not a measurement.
{"step": "Ga–H → bare Ga + H on a nearby anion", "site": "a dangling bond on Ga, backed by two As and one O", "place": "0.5 Å into the GaAs from interface 2, the lower cation-terminated (001) face of GaAs under Al₂O₃", "stack": "Al₂O₃ on Ga-terminated GaAs(001)", "model": "The clean cell has 257 atoms and is 11.3 × 11.3 Å in the plane. It repeats 18 Å of GaAs and 13 Å of amorphous Al₂O₃, with no vacuum. The cell is a periodic stack of 18 Å of GaAs(001), at its own r²SCAN lattice in the plane, and 13 Å of amorphous Al₂O₃, of about 3.2 g/cm³. The channel's two faces have 31 Ga–O and 2 Ga–H bonds. The film has just enough oxygen to close every shell. The learned potentials NEP89 and PET-MAD melted the film and cooled it over about 140 ps, with restraints that kept the faces' chosen bonds, the layers and a small dipole, and kept it from crystallising. It was chosen from several such quenches for a clean gap and a weak field in the channel, in r²SCAN. r²SCAN made and undid 24 defects in it, to let it settle, and relaxed its atoms and its period. A real interface has many local structures, and this is only one model.", "method": "Plane-wave PAW DFT in our DFT code, with waves that fade out about a cutoff of 510 eV and end at 561, the one k-point (¼, ¼, ¼) and 0.01 eV of Gaussian smearing. A model of springs sketched routes for this step, with its possible partners and the sides from which they meet. A learned potential followed those, and proposed 4 routes. The meta-GGA r²SCAN took a single point at each one's top, and relaxed the ends of the lowest 3, with all atoms free in a fixed lattice. It ran a climbing-image nudged elastic band of five inner images on 2 of them, and the one with about the lowest top is given, with a preference for the named bonds and for low ends. The screened hybrid HSE06 then relaxed that route's ends and band again. The values in the double range-separated hybrid HISS are single points on HSE06's structures. The values in the GGA RPBE are single points on r²SCAN's structures. The periodic images of each stage's fitted dipole are removed by this study's own model of layered dielectrics. Every functional's start, top and end were solved with a search for lower electronic states. This is one step at one site of one model, and another mechanism can be lower. The energies have no vibrations, tunnelling or temperature.", "known_errors": "Against 10 measured activation energies of H₂'s reaction with dangling bonds and of the H's loss, with zero-point terms, HSE06 was 0.35 eV off on average (16% of their size). That missed our marks, but beat predicting no change between like cases. The others' mean misses were: HISS 0.36 eV (17%), r²SCAN 0.39 eV (18%). At the Si and Ge of a channel, its barriers counted from H₂ in the gas were on average 0.33 eV too low (21%), and its energies to free an H atom 0.48 eV too high (18%). Some of the measured barriers count from H₂ dissolved in the oxide, which could move that first error by 0.1 eV (6%) either way. Those are all in Si, SiGe, SiC or SiO₂, and no other material's, passivant's or step's energy was checked. In 162 cases drawn at random, a wider search from another seed found a top over 0.1 eV lower in r²SCAN for 11, by up to 1.05 eV (65% of its barrier). In 124 cases, VASP's r²SCAN barrier on the same structures differed by 0.01 eV on average (0.9%).", "conventions": "The reaction energy is the end's less the start's. Each is this route's own local minimum, with the reactants or the products side by side, and their lowest form can lie well under it. Atoms keep their numbers in the clean stack, but for added ones and the site's own H, which follow those, and z runs across the layers. Each near atom is given in one periodic image, so a bond may cross the cell's edge. An IAO charge is an atom's charge in our DFT code's intrinsic atomic orbitals.", "bonds_in_HSE06": {"broken": ["Ga1–H258", "O126–Al148", "Al212–O232", "O228–Al235"], "formed": ["O126–H258"]}, "barrier_eV": {"HSE06": 1.5, "HISS": 1.63, "r²SCAN": 1.51, "RPBE": 1.37}, "reverse_barrier_eV": {"HSE06": 0.22, "HISS": 0.27, "r²SCAN": 0.16, "RPBE": 0.17}, "reaction_energy_eV": {"HSE06": 1.27, "HISS": 1.37, "r²SCAN": 1.35, "RPBE": 1.2}, "agreement_of_the_functionals": {"spread_of_the_barrier": "0.26 eV, or 17% of HSE06's barrier", "all_give_the_reaction_energy_one_sign": true}, "paths": {"HSE06": {"distance_along_it_angstrom": [0.0, 0.5, 1.06, 1.56, 2.09, 2.5, 2.88], "uncorrected_energy_eV": [0.0, 0.09, 0.42, 0.83, 1.51, 1.31, 1.3], "lengths_angstrom": {"Ga1–H258": [1.56, 1.56, 1.55, 1.58, 1.88, 2.19, 2.25], "O126–Al148": [1.95, 2.09, 2.62, 2.96, 3.07, 3.15, 3.21], "O126–H258": [2.68, 2.58, 2.35, 1.93, 1.28, 1.02, 1.01], "Al212–O232": [1.94, 1.97, 2.01, 2.05, 2.07, 2.14, 2.34], "O228–Al235": [2.19, 2.24, 2.31, 2.35, 2.38, 2.44, 2.59]}}, "r²SCAN": {"distance_along_it_angstrom": [0.0, 0.47, 1.04, 1.57, 2.13, 2.47, 2.89], "uncorrected_energy_eV": [0.0, 0.06, 0.41, 0.84, 1.52, 1.39, 1.37], "lengths_angstrom": {"Ga1–H258": [1.55, 1.55, 1.55, 1.57, 1.88, 2.16, 2.23], "O126–Al148": [1.94, 2.03, 2.54, 2.91, 3.04, 3.12, 3.22], "O126–H258": [2.7, 2.61, 2.38, 1.95, 1.27, 1.04, 1.02], "Al212–O232": [1.95, 1.97, 2.04, 2.09, 2.12, 2.18, 2.43], "O228–Al235": [2.19, 2.24, 2.35, 2.42, 2.44, 2.5, 2.64]}}}, "hydrogen's_vibrations_in_r²SCAN": {"moving_atoms_with_all_others_held": ["H258"], "harmonic_modes_per_cm": {"start": [549, 642, 1941], "top": ["1103i", 920, 1132], "end": [742, 1167, 2578]}, "zero_point_energy_to_add_eV": {"barrier": {"H": -0.067, "D": -0.047}, "reverse_barrier": {"H": -0.151, "D": -0.107}, "reaction_energy": {"H": 0.084, "D": 0.059}}}, "rates": {"about": "Estimates as (kT/h) exp(−barrier/kT), with any zero-point term above, and with no entropy or tunnelling. They are for atoms that already lie as at that end, so the supply of a reactant isn't in them. A barrier under 0.15 eV has none, nor has a path with no top between its ends, or an end that is held or that lies over a dip. The isotope ratio is from the harmonic partition functions of the modes above. An error of 0.1 eV is a factor of 18 at 125 °C, and of 6 at 400 °C.", "forward at 125 °C": {"log10_per_second": {"HSE06": -5.2, "HISS": -6.9, "r²SCAN": -5.3, "RPBE": -3.6}, "spread_in_decades": 3.3, "rate_over_that_with_D_for_every_moving_H": 2.1}, "forward at 400 °C": {"log10_per_second": {"HSE06": 2.4, "HISS": 1.4, "r²SCAN": 2.3, "RPBE": 3.4}, "spread_in_decades": 2.0, "rate_over_that_with_D_for_every_moving_H": 1.7}}, "electrons_in_HSE06": {"gap of GaAs, eV": 1.25, "start": {"iao_charges": {"H258": -0.13, "Ga1": 0.39, "O126": -0.84}}, "top": {"iao_charges": {"H258": 0.19, "Ga1": 0.15, "O126": -0.79}, "localised orbitals over the valence edge of GaAs": [{"eV": -0.19, "spin": "both", "filling": 1.0, "largest_shares": {"H258": 0.13, "Ga1": 0.12, "As16": 0.08, "As9": 0.07}}]}, "end": {"iao_charges": {"H258": 0.34, "Ga1": 0.03, "O126": -0.75}, "localised orbitals over the valence edge of GaAs": [{"eV": 0.19, "spin": "both", "filling": 1.0, "largest_shares": {"Ga1": 0.27, "H258": 0.12, "As16": 0.11, "As9": 0.09}}]}}, "ends_in_HSE06": {"start": [{"atom": "H258", "bonds_angstrom": {"Ga1": 1.559}}, {"atom": "Ga1", "bonds_angstrom": {"H258": 1.559, "O117": 1.893, "As16": 2.439, "As9": 2.455}, "bond_angles_degrees": [102.6, 106.9, 107.5, 111.4, 113.6, 114.9]}, {"atom": "O126", "bonds_angstrom": {"Al230": 1.808, "Ga6": 1.945, "Al148": 1.946}, "bond_angles_degrees": [104.2, 116.5, 138.7]}], "end": [{"atom": "H258", "bonds_angstrom": {"O126": 1.006}}, {"atom": "Ga1", "bonds_angstrom": {"O117": 2.01, "As16": 2.551, "As9": 2.624}, "bond_angles_degrees": [92.2, 95.6, 102.3]}, {"atom": "O126", "bonds_angstrom": {"H258": 1.006, "Al230": 1.804, "Ga6": 1.937}, "bond_angles_degrees": [108.6, 110.6, 134.6]}]}, "near_atoms_in_HSE06_angstrom": {"start": {"H258": [0.85, -0.42, -0.07], "O126": [-1.62, 0.46, -0.61], "Ga1": [1.51, -1.27, 1.05], "Al230": [-0.9, 1.26, -2.06], "Ga6": [-1.79, 1.55, 0.99], "O232": [-0.84, -0.71, -2.68], "O250": [0.76, 1.77, -2.49], "Al148": [-2.22, -1.27, -1.27], "O183": [2.12, -0.84, -2.46], "Al184": [0.62, -1.65, -2.92], "As16": [-0.06, -2.48, 2.48], "O117": [2.6, -2.57, 0.22], "Al243": [2.28, 0.9, -2.71], "As9": [2.71, 0.14, 2.66], "O220": [1.1, -3.03, -1.97], "O186": [-1.3, 3.12, -1.75], "As13": [-3.0, 0.27, 2.61], "Al238": [2.85, -2.38, -1.56], "O125": [-3.9, -1.27, -0.4], "O187": [-1.99, 1.39, -3.44], "O120": [-3.0, 2.84, 0.43], "Al212": [-2.12, -0.24, -4.06], "O228": [-3.23, -1.24, -2.87], "Al252": [-2.97, 3.47, -1.2], "O249": [4.45, -1.44, -1.2], "Al235": [-5.08, -1.41, -1.71]}, "top, those over 0.1 Å from the start": {"H258": [0.0, 0.0, 0.0], "O126": [-0.98, 0.76, -0.31], "Ga1": [1.28, -1.11, 0.81], "Al230": [-0.85, 1.32, -1.99], "Ga6": [-1.58, 1.78, 1.17], "O232": [-0.92, -0.82, -2.5], "Al148": [-2.3, -1.74, -1.51], "As13": [-2.9, 0.33, 2.57], "O125": [-3.83, -1.32, -0.53], "O187": [-2.0, 1.31, -3.34], "O120": [-2.88, 2.91, 0.46], "O228": [-3.21, -1.41, -3.03], "Al235": [-5.18, -1.48, -1.7]}, "end, those over 0.1 Å from the start": {"H258": [-0.29, 0.23, -0.02], "O126": [-1.01, 0.89, -0.28], "Ga1": [1.33, -1.13, 0.72], "Ga6": [-1.6, 1.88, 1.28], "O232": [-0.87, -0.76, -2.33], "Al148": [-2.29, -1.77, -1.54], "O186": [-1.34, 3.12, -1.85], "As13": [-2.88, 0.33, 2.58], "O125": [-3.81, -1.33, -0.56], "O187": [-2.02, 1.29, -3.37], "O120": [-2.86, 2.95, 0.48], "Al212": [-2.23, -0.25, -4.17], "O228": [-3.09, -1.47, -3.11], "Al235": [-5.23, -1.51, -1.64]}}, "other_routes_in_r²SCAN": ["Its top lies 0.13 eV over the given one's."], "run_times": ["r²SCAN relaxation in our DFT code (257 atoms): 99 s on 16 vCPUs (AMD EPYC).", "r²SCAN single point with a search for lower states in our DFT code, 4 runs (257 atoms): 109 to 339 s each on 32 vCPUs (AMD EPYC).", "sketches of the reaction's routes from a model of springs: 3 s on 2 vCPUs (Intel Xeon).", "searches for saddles and their ends with a learned potential, and not DFT (257 atoms): 37 s on one shared H100.", "r²SCAN single point in our DFT code, 4 runs (257 atoms): 82 to 637 s each on 16 vCPUs (AMD EPYC, Intel Xeon).", "r²SCAN relaxation of a reaction's end in our DFT code, 6 runs (257 atoms): 130 to 444 s each on 16 vCPUs (AMD EPYC, Intel Xeon).", "r²SCAN elastic band in our DFT code, 2 runs (257 atoms): 706 to 1,004 s each on 32 vCPUs (AMD EPYC, AMD EPYC 9755).", "HSE06 relaxation in our DFT code (257 atoms): 25 s on one H200.", "HSE06 single point with a search for lower states in our DFT code (257 atoms): 46 s on one H200.", "HSE06 relaxation of a reaction's end in our DFT code, 2 runs (257 atoms): 320 to 345 s each on 32 vCPUs (AMD EPYC, AMD EPYC 9755).", "HSE06 elastic band in our DFT code (257 atoms): 125 s on one H100.", "HSE06 single point with a search for lower states in our DFT code, 3 runs (257 atoms): 53 to 56 s each on one H100.", "HISS single point with a search for lower states in our DFT code, 3 runs (257 atoms): 65 to 92 s each on one H100.", "HISS single point with a search for lower states in our DFT code (257 atoms): 120 s on one H200.", "RPBE single point with a search for lower states in our DFT code, 4 runs (257 atoms): 187 to 611 s each on 32 vCPUs (AMD EPYC 9755, Intel Xeon).", "r²SCAN displacements of hydrogen in our DFT code, 3 runs (257 atoms): 342 to 1,571 s each on 16 vCPUs (AMD EPYC, Intel Xeon)."]}